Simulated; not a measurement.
{"material": "amorphous SiO₂/largely crystalline HfO₂ with an oxide layer of 75% Ac and 25% Mg", "family": "dipole layers between amorphous silica and largely crystalline hafnia", "design": {"dopant": "Mg", "codopant": "Ac", "share": 75}, "added_cations_1e14_per_cm2": {"Ac": 5.44, "Mg": 1.81}, "method": "Learned potentials made this structure. NEP89 quenched the two films, and PET-MAD relaxed them, and then, with every mass set to 25 u, melted the middle of the stack at 5000 K, held it at 3200 K for 4.5 ps, cooled it to 1400 K in 9 ps and then to 100 K, and relaxed it. r²SCAN at 500 eV (PAW, Γ point, dipole correction) then relaxed it for up to 12 steps, towards 0.12 eV/Å. Atoms tagged 0 stayed where the potentials put them, and those tagged 2 moved as one body. The undoped stacks' and crystalline oxides' values were calculated beforehand in the DFT code, with the same PAW files. A threshold shift is the vacuum step of a blank, which is the same stack with a layer of HfO₂, less this stack's.", "check_against_measurements": "This method missed its check: for six elements, differences between mean shifts were 0.32 V off, where 0.25 was allowed and predicting no change gives 0.44. That supports a large change's direction, and not its size. The other quantities are unchecked. No measured shift was compared for Ac.", "limits": "There is no silicon channel, gate metal or fixed charge, and the layer was put at the interface by hand. The potentials have no explicit long-range electrostatics. PET-MAD's energies favour large dipoles more than r²SCAN's do, so it probably exaggerates differences between layers. The slab's free faces can set its gap. The melt's height is fixed by an assumed volume for each oxide, which the added thickness mostly repeats.", "note": "This is one small glass. Its step scatters from glass to glass by 0.6 to 1.2 V, depending on the layer, so only the mean of many is a prediction. A state's shares are as the DFT code divides it among the atoms, and another division would give other shares.", "zero_of_the_shifts": "The blank only adds HfO₂ to HfO₂, which should shift nothing, yet its vacuum step lies 0.26 ± 0.05 V from that of the stack with no layer, for an unknown cause. So the zero of these shifts is unsure by about that much, and those from the blank were mostly more negative than the measured ones.", "threshold_shift_of_all_cells_V": {"mean": -0.437, "standard_error": 0.076, "cells": 127, "mean_from_the_stack_with_no_layer": -0.168}, "r2SCAN": {"vacuum_step_hafnia_less_silica_eV": -1.828, "slab_gap_eV": 4.019, "highest_filled_state_shares": {"O": 0.95, "Si": 0.02, "Hf": 0.01, "Ac": 0.02, "Mg": 0.0}, "lowest_empty_state_shares": {"O": 0.41, "Si": 0.0, "Hf": 0.59, "Ac": 0.0, "Mg": 0.0}, "threshold_shift_V": 0.413, "largest_force_left_eV_per_angstrom": 0.072, "dopants": {"Ac": {"effective_coordination_number": 5.76, "oxygen_bond_angstrom": 2.543, "share_of_its_oxygens_on_Si": 0.59, "share_of_its_oxygens_on_Hf": 0.55}, "Mg": {"effective_coordination_number": 4.78, "oxygen_bond_angstrom": 2.037, "share_of_its_oxygens_on_Si": 0.4, "share_of_its_oxygens_on_Hf": 0.6}}, "Si_O_Si_bridges": 39, "oxygens_on_one_Si": 18, "O_O_bonds": 0}, "structure_from_the_learned_potentials": {"cell_angstrom": [10.5, 10.5, 29.0], "elements": "O O O O O Si Si O Si Si Si O Si Si O O O Si O Si Si O O Si Si Si O O O O O Si O O O O O O O O Si O O O Si O O O O O O O O Si O O O Si Si O Si Si Si O Si O Si O O O O O Hf O O O Hf O Hf O O O O O O O Hf O O O Hf Hf O O O O Hf O O O O O O Hf Hf O Hf O Hf O O Hf O O Hf Hf O O Hf O Hf O Hf O Hf O Hf O O Hf O Hf O O Hf O O O O O O O Hf Hf Ac O Mg Ac O Ac O O Ac O Mg O O Ac O O Ac O O", "tags": "1010110000001111001011010011000100110011101000010101110010110100101101102112222212121122122122212121111111122221112221122112111222121212212112111111111111111111111", "positions_angstrom": [[1.461, 9.36, 11.346], [6.463, 9.793, 5.13], [8.414, 6.172, 12.055], [7.145, 3.904, 5.511], [5.964, 4.959, 12.226], [9.438, 0.806, 8.912], [5.062, 9.721, 5.968], [4.737, 3.018, 6.054], [2.286, 0.317, 6.048], [1.471, 7.931, 7.317], [6.609, 5.971, 8.403], [3.157, 4.156, 7.784], [2.091, 5.328, 11.946], [9.436, 4.879, 11.867], [1.44, 8.277, 8.918], [2.719, 6.781, 12.408], [5.326, 6.929, 8.029], [5.747, 4.28, 6.246], [0.048, 0.698, 17.414], [3.699, 2.698, 7.244], [1.431, 9.67, 9.793], [6.233, 4.876, 17.011], [3.79, 0.089, 5.412], [6.186, 5.12, 15.394], [8.681, 3.822, 6.079], [6.807, 9.943, 8.397], [10.395, 10.238, 9.613], [4.878, 8.678, 14.535], [4.597, 8.189, 5.858], [6.177, 4.528, 7.797], [0.676, 4.201, 8.423], [3.589, 1.55, 9.772], [8.748, 3.639, 7.699], [8.982, 10.395, 5.191], [8.9, 3.716, 12.843], [6.837, 5.915, 9.961], [1.889, 9.407, 6.759], [8.011, 6.479, 7.682], [9.709, 2.219, 9.645], [7.803, 0.609, 9.0], [2.154, 4.087, 9.098], [4.516, 2.015, 8.463], [2.934, 4.419, 12.993], [9.978, 0.842, 7.407], [9.97, 1.032, 5.791], [5.452, 10.163, 7.507], [8.366, 7.775, 5.368], [2.369, 2.659, 9.826], [2.732, 6.909, 7.064], [2.729, 0.157, 9.499], [0.962, 0.732, 5.184], [9.807, 7.829, 14.467], [4.657, 9.627, 12.093], [8.971, 0.517, 16.92], [9.45, 2.54, 5.432], [2.49, 1.681, 6.921], [0.466, 5.349, 12.274], [7.912, 9.303, 5.709], [6.116, 9.127, 11.464], [6.299, 9.238, 9.836], [9.066, 6.73, 6.423], [6.871, 6.099, 11.541], [4.341, 6.862, 6.719], [4.889, 5.607, 5.814], [4.496, 10.058, 13.681], [9.337, 5.275, 5.741], [9.736, 3.69, 8.984], [4.579, 1.7, 11.033], [0.046, 7.358, 6.753], [2.316, 5.154, 10.33], [9.344, 4.607, 10.265], [7.828, 9.237, 7.343], [9.581, 9.42, 22.33], [1.653, 6.159, 19.553], [0.745, 3.01, 15.728], [0.194, 0.67, 22.05], [6.913, 7.669, 23.421], [5.761, 2.42, 23.86], [4.322, 2.418, 22.341], [2.953, 9.411, 23.803], [5.484, 9.978, 16.684], [0.509, 5.92, 23.866], [1.453, 3.954, 18.206], [5.762, 5.923, 23.86], [9.418, 5.846, 20.188], [9.341, 2.211, 20.22], [6.913, 4.17, 23.426], [2.952, 5.914, 23.814], [6.916, 5.768, 19.729], [0.195, 4.168, 22.054], [9.578, 2.42, 22.333], [2.707, 7.896, 19.763], [2.916, 0.668, 21.855], [5.442, 4.168, 22.044], [2.953, 2.41, 23.819], [4.76, 5.748, 14.934], [9.58, 5.92, 22.329], [0.328, 5.922, 16.417], [0.509, 2.417, 23.87], [3.378, 2.716, 16.398], [6.916, 9.324, 20.036], [3.925, 7.919, 17.989], [6.418, 3.595, 14.807], [1.668, 2.082, 17.223], [0.035, 5.567, 18.453], [8.934, 9.543, 16.258], [10.386, 7.936, 16.324], [5.443, 7.666, 22.035], [4.324, 5.916, 22.34], [2.919, 7.656, 21.855], [8.2, 2.424, 23.798], [8.114, 7.711, 19.649], [6.711, 7.675, 18.081], [4.139, 9.308, 20.252], [1.661, 7.665, 23.44], [1.66, 4.165, 23.446], [8.169, 4.17, 21.841], [9.62, 7.457, 18.169], [5.434, 6.139, 18.424], [8.169, 0.674, 21.841], [6.91, 0.67, 23.424], [9.08, 4.244, 18.006], [3.305, 0.635, 19.653], [8.2, 9.42, 23.791], [2.949, 4.371, 19.615], [1.556, 1.675, 19.314], [7.113, 0.822, 19.987], [2.917, 4.158, 21.862], [0.51, 9.418, 23.867], [4.326, 9.416, 22.332], [2.986, 0.341, 17.494], [1.662, 0.666, 23.442], [3.878, 2.585, 20.146], [0.197, 7.67, 22.046], [8.069, 4.085, 19.73], [5.762, 9.42, 23.854], [8.201, 5.924, 23.793], [9.513, 9.355, 20.253], [8.171, 7.668, 21.838], [1.63, 9.575, 19.604], [4.173, 6.027, 20.173], [5.44, 0.67, 22.039], [10.409, 0.505, 19.542], [3.642, 9.304, 16.323], [5.631, 1.953, 16.769], [6.102, 7.501, 11.935], [4.428, 5.931, 13.012], [1.392, 8.527, 13.319], [5.304, 0.68, 19.023], [7.355, 8.503, 14.593], [7.235, 9.791, 12.404], [3.0, 10.186, 14.355], [2.593, 4.804, 15.68], [8.27, 1.659, 16.052], [5.582, 9.227, 18.573], [3.835, 4.935, 17.928], [8.367, 0.48, 18.44], [6.26, 2.423, 12.454], [1.773, 8.358, 16.023], [5.374, 0.87, 14.064], [9.103, 3.951, 15.356], [6.754, 2.729, 19.284], [7.428, 6.084, 15.006]]}, "structure_after_r2SCAN": {"cell_angstrom": [10.5, 10.5, 29.0], "elements": "O O O O O Si Si O Si Si Si O Si Si O O O Si O Si Si O O Si Si Si O O O O O Si O O O O O O O O Si O O O Si O O O O O O O O Si O O O Si Si O Si Si Si O Si O Si O O O O O Hf O O O Hf O Hf O O O O O O O Hf O O O Hf Hf O O O O Hf O O O O O O Hf Hf O Hf O Hf O O Hf O O Hf Hf O O Hf O Hf O Hf O Hf O Hf O O Hf O Hf O O Hf O O O O O O O Hf Hf Ac O Mg Ac O Ac O O Ac O Mg O O Ac O O Ac O O", "tags": "1010110000001111001011010011000100110011101000010101110010110100101101102112222212121122122122212121111111122221112221122112111222121212212112111111111111111111111", "positions_angstrom": [[1.53, 9.49, 11.307], [6.463, 9.793, 5.13], [8.403, 6.051, 12.068], [7.145, 3.904, 5.511], [5.961, 4.811, 12.163], [9.431, 0.8, 8.91], [5.062, 9.721, 5.968], [4.737, 3.018, 6.054], [2.286, 0.317, 6.048], [1.471, 7.931, 7.317], [6.609, 5.971, 8.403], [3.157, 4.156, 7.784], [2.103, 5.242, 11.903], [9.447, 4.786, 11.818], [1.422, 8.265, 8.913], [2.756, 6.673, 12.365], [5.326, 6.929, 8.029], [5.747, 4.28, 6.246], [0.185, 0.196, 17.186], [3.699, 2.698, 7.244], [1.421, 9.683, 9.749], [6.447, 4.354, 16.84], [3.79, 0.089, 5.412], [6.313, 4.713, 15.239], [8.681, 3.822, 6.079], [6.807, 9.943, 8.397], [10.358, 10.197, 9.587], [4.824, 8.283, 14.256], [4.597, 8.189, 5.858], [6.177, 4.528, 7.797], [0.676, 4.201, 8.423], [3.558, 1.506, 9.734], [8.748, 3.639, 7.699], [8.982, 10.395, 5.191], [8.94, 3.525, 12.674], [6.873, 5.855, 9.938], [1.889, 9.407, 6.759], [8.011, 6.479, 7.682], [9.728, 2.211, 9.632], [7.789, 0.625, 8.99], [2.153, 4.066, 9.084], [4.516, 2.015, 8.463], [2.934, 4.289, 12.91], [9.978, 0.842, 7.407], [9.97, 1.032, 5.791], [5.452, 10.163, 7.507], [8.366, 7.775, 5.368], [2.357, 2.634, 9.802], [2.732, 6.909, 7.064], [2.695, 0.149, 9.345], [0.962, 0.732, 5.184], [9.901, 7.456, 14.288], [4.686, 9.496, 11.961], [9.099, 0.019, 16.737], [9.45, 2.54, 5.432], [2.49, 1.681, 6.921], [0.477, 5.243, 12.221], [7.912, 9.303, 5.709], [6.156, 8.995, 11.394], [6.341, 9.146, 9.773], [9.066, 6.73, 6.423], [6.875, 5.956, 11.519], [4.341, 6.862, 6.719], [4.889, 5.607, 5.814], [4.538, 9.795, 13.572], [9.337, 5.275, 5.741], [9.744, 3.683, 8.968], [4.526, 1.559, 11.002], [0.046, 7.358, 6.753], [2.338, 5.138, 10.288], [9.336, 4.628, 10.205], [7.828, 9.237, 7.343], [9.742, 8.887, 22.099], [1.825, 5.636, 19.324], [0.861, 2.503, 15.51], [0.354, 0.138, 21.82], [7.073, 7.137, 23.19], [5.922, 1.887, 23.629], [4.482, 1.886, 22.11], [3.114, 8.879, 23.572], [5.664, 9.362, 16.441], [0.67, 5.388, 23.635], [1.599, 3.441, 17.988], [5.922, 5.391, 23.629], [9.598, 5.299, 19.982], [9.546, 1.729, 20.014], [7.074, 3.638, 23.195], [3.112, 5.382, 23.583], [7.088, 5.24, 19.534], [0.355, 3.636, 21.823], [9.739, 1.888, 22.102], [2.87, 7.372, 19.525], [3.076, 0.136, 21.624], [5.602, 3.636, 21.813], [3.113, 1.878, 23.588], [4.886, 5.406, 14.88], [9.74, 5.388, 22.098], [0.414, 5.412, 16.204], [0.67, 1.885, 23.639], [3.499, 2.239, 16.161], [7.063, 8.775, 19.823], [4.073, 7.379, 17.782], [6.519, 3.206, 14.602], [1.817, 1.582, 16.964], [0.193, 5.043, 18.239], [9.031, 9.033, 16.129], [10.482, 7.423, 16.122], [5.603, 7.134, 21.804], [4.485, 5.384, 22.109], [3.08, 7.124, 21.624], [8.361, 1.891, 23.567], [8.267, 7.167, 19.418], [6.875, 7.132, 17.869], [4.296, 8.782, 20.032], [1.822, 7.133, 23.208], [1.82, 3.632, 23.215], [8.33, 3.637, 21.61], [9.766, 6.93, 17.992], [5.608, 5.598, 18.224], [8.33, 0.142, 21.61], [7.07, 0.138, 23.193], [9.26, 3.704, 17.808], [3.468, 0.11, 19.394], [8.361, 8.888, 23.56], [3.107, 3.844, 19.366], [1.717, 1.144, 19.075], [7.222, 0.271, 19.775], [3.077, 3.625, 21.631], [0.671, 8.885, 23.636], [4.487, 8.884, 22.101], [3.183, -0.152, 17.286], [1.822, 0.134, 23.211], [4.032, 2.043, 19.929], [0.358, 7.138, 21.814], [8.236, 3.539, 19.508], [5.922, 8.887, 23.622], [8.362, 5.391, 23.562], [9.674, 8.84, 20.033], [8.332, 7.135, 21.607], [1.787, 9.04, 19.363], [4.338, 5.493, 19.968], [5.6, 0.138, 21.808], [10.573, -0.007, 19.314], [3.774, 8.786, 16.113], [5.751, 1.44, 16.506], [6.131, 7.375, 11.887], [4.473, 5.852, 12.986], [1.408, 8.438, 13.206], [5.467, 0.129, 18.77], [7.411, 8.128, 14.433], [7.292, 9.654, 12.306], [3.087, 9.963, 14.331], [2.674, 4.338, 15.442], [8.394, 1.155, 15.864], [5.742, 8.678, 18.335], [4.037, 4.365, 17.733], [8.517, 0.004, 18.265], [6.35, 2.167, 12.327], [1.862, 7.899, 15.843], [5.484, 0.533, 14.024], [9.204, 3.503, 15.195], [6.894, 2.199, 19.154], [7.55, 5.687, 14.878]]}, "run_times": ["melt and quench of 2 cells with the learned potential PET-MAD, 64 runs (163 atoms): 2,132 to 4,833 s each on 4 vCPUs (AMD EPYC, Intel Xeon).", "r²SCAN relaxation, 127 runs (163 atoms): 269 to 2,180 s each on 16 vCPUs (AMD EPYC, Intel Xeon).", "HSE06 single point, 4 runs (163 atoms): 701 to 1,604 s each on 16 vCPUs (AMD EPYC, Intel Xeon)."]}